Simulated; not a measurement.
{"formula": "FeNiPt2", "space_group": "P4/mmm", "property": "plasma frequency and Fermi velocity", "method": {"name": "r²SCAN", "program": "The DFT code and BoltzTraP2 26.3.1", "known_error": "In our tests on 28 metals, its plasma frequencies missed the measured ones by 13% in the median and were mostly too high, most of all in the magnets Fe and FeSn, at 1.7 and 2.6 times the measured."}, "notes": ["BoltzTraP2 interpolated the bands from 355 irreducible k-points. The sums over the Fermi surface are at 300 K, without spin–orbit coupling. The plasma frequency is Drude's, unscreened. All electrons are taken to have one mean free path λ, which isn't calculated. Correlations that make electrons heavier are left out.", "These are the figures of the magnetic order that is given, and can change much with that order.", "The remaining notes are on the crystal's structure and ground state.", "A crystal with this formula and space group has been made, but this one began from another, predicted structure, and needn't have the same arrangement of atoms.", "r²SCAN puts the magnetic metals Cr, Fe and Co too low in energy beside many of their compounds, so one that has been made can seem unstable, most of all where that element is among its competing phases.", "r²SCAN can give a metal moments that are too large, or that the real one lacks, and can choose the wrong order."], "caution": "The crystal's structure or ground state is in some doubt; see the notes after the results.", "values": {"plasma_frequency_eV": 6.67, "rms_fermi_velocity_1e5_m_per_s": 4.85, "resistivity_times_mean_free_path_1e-16_ohm_m2": 6.89, "lowest_plasma_frequency_eV": 5.65, "highest_plasma_frequency_eV": 7.13, "resistivity_times_mean_free_path_along_best_axis_1e-16_ohm_m2": 5.68, "resistivity_times_mean_free_path_along_worst_axis_1e-16_ohm_m2": 12.0, "spin_polarisation_of_current_percent": 36}, "structure": {"cell": {"a": 2.715, "c": 7.335}, "sites": [["Fe", "1a", 0, 0, 0], ["Ni", "1b", 0, 0, 0.5], ["Pt", "2h", 0.5, 0.5, 0.2532]], "relaxed_in": "r²SCAN", "starting_structure": "a calculated one from the Alexandria database"}, "ground_state": {"method": "r²SCAN", "program": "dft", "energy_above_hull_meV_per_atom": 71, "magnetic_order": "ferromagnetic"}, "notes_on_the_results": {"notes": ["The plasma frequency is 7.13 eV in the ab plane and 5.65 along c, with a root mean square of 6.67.", "The resistivity times λ is 5.68 × 10⁻¹⁶ Ω m² in the ab plane and 12.0 along c, with a harmonic mean of 6.89.", "The mean plasma frequency is 5.50 eV for the majority spin and 3.78 eV for the minority spin, which add in squares. In these sums the two spins have 0.15 and 0.83 states per eV and atom, with root-mean-square velocities of 10.1 and 2.99 × 10⁵ m/s. With one relaxation time, the current's spin polarisation is 36%, in favour of the majority spin.", "The remaining notes are on the crystal's structure and ground state.", "The crystal lies 71 meV per atom above another structure of this formula, one from the Materials Project in space group P4/mmm too but with its atoms arranged differently."]}, "run_times": {"this_property": ["r²SCAN single point with band energies, 3 runs (4 atoms, 4,608 k-points, spin-polarised): from 9 s (bands at 140 k-points) to 23 s (bands at 355 k-points) on 16 vCPUs, summing to 50 s.", "BoltzTraP2, band interpolation and Boltzmann transport, 2 runs (4 atoms, 15 bands): 23 s (140 irreducible k-points) and 35 s (355 irreducible k-points) on 4 vCPUs (AMD EPYC).", "Together these used 17 vCPU-minutes."]}}